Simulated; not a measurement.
{"formula": "SrPS4", "space_group": "P-1", "property": "Seebeck coefficient against doping and temperature", "of": {"carriers": "electrons"}, "method": {"name": "Boltzmann equation at a constant relaxation time, on HSE06's bands with spin–orbit coupling, as our own script fitted them to its levels and r²SCAN's", "program": "The DFT code and BoltzTraP2 26.3.1", "known_error": "In our only tests with gaps over 1 eV in r²SCAN, on three oxides and TiCoSb, whose gaps reach 2.2 eV, it fell short of all 14 measured coefficients, typically by a third."}, "notes": ["BoltzTraP2 interpolated the bands from 441 k-points that symmetry leaves distinct, and misses further points near the edges by about 1 meV.", "Each mass is that of one parabolic band with as many electrons and the same conductivity or Seebeck coefficient.", "The values without an axis are for grains of all orientations side by side. In so low a symmetry the axes are the conductivity's principal ones, which are found anew at each doping and temperature.", "While one sign of carrier conducts, the coefficient depends on how the relaxation time changes with energy, and not on its length. The second set of values has scattering in proportion to the density of states, which in doped crystals missed measurements by more, nearly always falling short, and sometimes had the wrong sign.", "The highest power factor is sought among the dopings of 10¹⁷ to 10²¹ per cm³ that give the coefficient the carriers' own sign, and leave the Fermi level within 0.5 eV of the gap.", "Doping only moves the Fermi level in the static crystal's bands, which is crude at 10²¹ per cm³. Phonon drag and polarons are left out, and whether the crystal can be so doped or so heated isn't calculated.", "The remaining notes are on the crystal's structure and ground state.", "The gap in r²SCAN+rVV10 is typically 20 to 30% too narrow, by our tests."], "structure": {"cell": {"a": 6.188, "b": 6.975, "c": 7.587, "alpha": 81.8, "beta": 86.6, "gamma": 66.59}, "sites": [["Sr", "2i", 0.1704, 0.236, 0.2793], ["P", "2i", 0.2091, 0.2168, 0.7544], ["S", "2i", 0.0828, 0.6813, 0.0974], ["S", "2i", 0.2561, 0.9545, 0.6453], ["S", "2i", 0.2805, 0.4379, 0.5899], ["S", "2i", 0.4898, 0.8658, 0.078]], "relaxed_in": "r²SCAN+rVV10", "starting_structure": "a calculated one from the Alexandria database"}, "values": {"net_doping_per_cm3": [1e+18, 1e+19, 1e+20, 1e+21], "seebeck_coefficient_microvolt_per_K": {"300 K": [-644, -447, -260, -93], "600 K": [-722, -524, -327, -131], "900 K": [-748, -549, -350, -148]}, "seebeck_coefficient_with_scattering_by_density_of_states_microvolt_per_K": {"300 K": [-520, -324, -146, -72], "600 K": [-662, -465, -273, -122], "900 K": [-726, -527, -332, -152]}, "seebeck_coefficient_by_axis_microvolt_per_K": {"best conducting": {"300 K": [-626, -429, -242, -79], "600 K": [-708, -510, -313, -128], "900 K": [-743, -545, -348, -157]}, "second": {"300 K": [-636, -440, -258, -107], "600 K": [-737, -539, -342, -137], "900 K": [-756, -557, -357, -142]}, "third": {"300 K": [-712, -513, -310, -98], "600 K": [-732, -533, -333, -127], "900 K": [-744, -546, -347, -142]}}, "conductivity_over_relaxation_time_1e18_per_ohm_m_s": {"300 K": [0.017, 0.17, 1.6, 12], "600 K": [0.012, 0.12, 1.2, 9.9], "900 K": [0.0097, 0.096, 0.95, 8.4]}, "conductivity_over_relaxation_time_by_axis_1e18_per_ohm_m_s": {"best conducting": {"300 K": [0.026, 0.26, 2.4, 16], "600 K": [0.016, 0.16, 1.6, 13], "900 K": [0.013, 0.13, 1.2, 11]}, "second": {"300 K": [0.015, 0.15, 1.4, 12], "600 K": [0.011, 0.11, 1.1, 10], "900 K": [0.0096, 0.096, 0.95, 8.5]}, "third": {"300 K": [0.0087, 0.087, 0.88, 7.8], "600 K": [0.0081, 0.081, 0.8, 6.7], "900 K": [0.0067, 0.067, 0.66, 5.7]}}, "fermi_level_above_the_conduction_band_bottom_eV": {"300 K": [-0.12, -0.06, 0.0, 0.09], "600 K": [-0.32, -0.2, -0.08, 0.07], "900 K": [-0.52, -0.35, -0.16, 0.04]}, "conductivity_mass_in_electron_masses": {"300 K": [1.7, 1.7, 1.8, 2.4], "600 K": [2.4, 2.4, 2.4, 2.9], "900 K": [2.9, 2.9, 3.0, 3.3]}, "seebeck_mass_in_electron_masses": {"300 K": [3.2, 3.2, 3.4, 3.3], "600 K": [2.9, 2.9, 2.9, 2.5], "900 K": [2.4, 2.4, 2.4, 2.0]}, "highest_power_factor_over_relaxation_time_1e10_W_per_m_K2_s": {"300 K": 14, "600 K": 19, "900 K": 20}, "doping_at_that_power_factor_per_cm3": {"300 K": 4e+20, "600 K": 5e+20, "900 K": 6e+20}, "seebeck_coefficient_at_that_power_factor_microvolt_per_K": {"300 K": -164, "600 K": -187, "900 K": -193}, "gap_of_these_bands_eV": 3.07}, "ground_state": {"method": "r²SCAN+rVV10", "program": "dft", "energy_above_hull_meV_per_atom": 61, "magnetic_order": "none"}, "notes_on_the_results": {"notes": ["The bands are r²SCAN's, corrected by a fit to HSE06's own levels at 50 k-points. Near the edges the fit misses a point that is left out of it by about 4 meV, on average.", "The bands have a gap of 3.07 eV, against a gap of 2.35 eV in r²SCAN with spin–orbit coupling.", "Within 0.3 eV of their bottom, the conduction bands have minima at Γ (one valley) and at the zone-boundary point k = (0.5, 0, 0) (one valley, 0.04 eV higher). Here k is in the reciprocal axes of the conventional cell. Valleys with a barrier of under 15 meV between them count as one."]}, "run_times": {"this_property": ["r²SCAN single point (12 atoms, 48 k-points): 13 s on 4 vCPUs (AMD EPYC).", "r²SCAN single point (12 atoms, 140 k-points): 9 s on 16 vCPUs (AMD EPYC).", "r²SCAN single point with band energies (12 atoms, 48 k-points, bands at 102 k-points): 10 s on 16 vCPUs (AMD EPYC).", "r²SCAN single point with band energies (12 atoms, 48 k-points, bands at 14 k-points): 16 s on 4 vCPUs (AMD EPYC).", "r²SCAN+SOC single point with band energies, 7 runs (12 atoms, 48 k-points): from 13 s (bands at 10 k-points) to 56 s (bands at 48 k-points) on 16 vCPUs, summing to 3.9 min.", "Gaussian-process model of a hybrid's correction to the bands, 3 runs: 2 to 3 s each on 4 vCPUs (AMD EPYC), summing to 7 s.", "HSE06+SOC single point with band energies, 2 runs (12 atoms, 18 k-points, light settings): 2.7 min (bands at 22 k-points) and 3.4 min (bands at 18 k-points) on 16 vCPUs (Intel Xeon).", "BoltzTraP2, band interpolation and Boltzmann transport (12 atoms, 10 bands, 441 irreducible k-points): 9 s on 4 vCPUs (AMD EPYC).", "BoltzTraP2, band interpolation and search for valleys (12 atoms, 10 bands, 441 irreducible k-points): 5 s on 4 vCPUs (AMD EPYC).", "Together these used 2.8 vCPU-hours."]}}